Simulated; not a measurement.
{"formula": "LiNbO2F2", "space_group": "P2_1/c", "property": "refractive index and optical absorption", "method": {"name": "r²SCAN by independent particles, moved to HSE06's gap, without excitons, local fields, phonons or spin–orbit coupling", "program": "dft", "known_error": "In our tests on 54 crystals with direct gaps over 1.2 eV, it missed the refractive index measured below the gap by 3% on average, while Abbe numbers were about a quarter too high, and absorption near the edge was often only half the measured."}, "notes": ["The onsets share the error of HSE06's gap. In our tests on 35 oxides of early transition metals to which it gave over 4 eV, HSE06's gap was always wider than the measured one, mostly an edge of absorption, by 1.0 eV on average.", "Coordinates of k are in the reciprocal axes of the conventional cell.", "The remaining notes are on the crystal's structure and ground state.", "In a wide-gap oxide of Ti, V, Nb, Ta, Mo or W, the gap in r²SCAN is typically 0 to 15% below the measured edge of absorption, by our tests."], "values": {"refractive_index_at_long_wavelengths": 1.9, "electronic_permittivity": 3.59, "refractive_index_at_589_nm": 1.94, "refractive_index_at_589_nm_by_polarisation": {"at 11° from a": 1.84, "along b": 1.91, "at 23° from c": 2.05}, "birefringence_at_long_wavelengths": 0.192, "birefringence_at_589_nm": 0.214, "abbe_number": 30, "onset_of_direct_absorption_at_1_per_μm_eV": 5.18, "onset_above_band_gap_eV": 0.09, "onset_of_direct_absorption_at_10_per_μm_eV": 5.22, "direct_absorption_at_589_nm_per_μm": 0, "efficiency_of_an_ideal_solar_cell_0.5_μm_thick_by_direct_absorption_percent": 0.0}, "structure": {"cell": {"a": 7.449, "b": 5.031, "c": 7.406, "beta": 102.43}, "sites": [["Li", "4e", 0.1487, 0.2395, 0.3341], ["Nb", "4e", 0.3323, 0.7325, 0.1619], ["O", "4e", 0.3052, 0.605, 0.929], ["O", "4e", 0.4433, 0.0743, 0.8016], ["F", "4e", 0.0892, 0.5778, 0.1925], ["F", "4e", 0.1889, 0.0644, 0.0825]], "relaxed_in": "r²SCAN", "starting_structure": "a calculated one from the Materials Project"}, "ground_state": {"method": "r²SCAN", "program": "dft", "energy_above_hull_meV_per_atom": 9, "magnetic_order": "none"}, "notes_on_the_results": {"notes": ["Every transition is moved up by 1.09 eV, which makes the least direct gap 5.18 eV, as in HSE06. The band gap in HSE06 is 5.09 eV, and without phonons nothing is absorbed between the two.", "The transition across r²SCAN's least direct gap, at a point near k = (0.4, 0, 0.4), is weak: its Kane energy 2|p|²/m is 0.54 eV, as a mean over polarisations. That is summed over the 2 transitions within about 0.03 eV of the lowest. The first transition at that point whose mean Kane energy is 1 eV or more lies 0.93 eV higher. But absorption is strong just above that gap, so the transition across the least direct gap doesn't describe the edge.", "Some polarisation reaches 1 per μm at 5.18 eV, and at 5.48 eV all of them do, a spread of 0.29 eV. The first polarisation lies along b and the last at 8° from a, 90° apart.", "Up to 12 eV, the mean ε₂, smoothed by 0.1 eV, has peaks of 5.7 at 6.3 eV, 5.2 at 7.0 eV and 5.7 at 11.1 eV."]}, "run_times": {"this_property": ["HSE06 single point with band energies (24 atoms, 24 k-points, bands at 7 k-points): 23 s on 16 vCPUs (Intel Xeon).", "r²SCAN single point with independent-particle optics (24 atoms, 60 k-points, 30-point k-mesh for the optics, 167 bands, k·p interpolation between the k-points): 75 s on 4 vCPUs (Intel Xeon).", "r²SCAN single point with independent-particle optics (24 atoms, 60 k-points, 1 k-point for the optics, 59 empty bands): 27 s on 4 vCPUs (Intel Xeon).", "Together these used 13 vCPU-minutes."]}}